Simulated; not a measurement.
{"formula": "LiAg2Bi3S6", "space_group": "C2/m", "property": "electric field gradients and quadrupole couplings", "method": {"name": "r²SCAN", "program": "dft", "known_error": "In our tests on 74 crystals, 83 quadrupole couplings of various elements lay typically 10% from the measured ones, and within 25% four times in five, though small ones can be far off."}, "notes": ["The gradients are for atoms at rest. Vzz is the tensor's principal value of largest size. A coupling is the size of eQVzz/h, for the isotope's tabulated quadrupole moment Q (Stone, IAEA, INDC(NDS)-0833, 2021, and for Bi arXiv:2503.19488). A site's number counts its element's sites in the structure's order. The gradients are calculated with harder PAW data than usual, which can change the gradients at elements other than Bi by about a tenth.", "Spin–orbit coupling is left out, which can move the gradients at and beside Bi. In our tests it moved some heavy elements' by next to nothing, and Bi's in Bi₂Se₃ by over half.", "The remaining notes are on the crystal's structure and ground state.", "r²SCAN puts Cu's and Ag's filled d levels too high, so such a compound's gap is typically 0.6 to 1.1 eV too narrow, and can close.", "With spin–orbit coupling a gap in r²SCAN is usually too narrow, so it needn't be nearer the real one than the gap without."], "caution": "Some of these results are doubtful; see the notes after them.", "values": {"sites": {"Li": {"Vzz_1e21_V_per_m2": -0.026, "asymmetry": 0.96, "isotope": "7Li", "quadrupole_coupling_size_MHz": 0.025, "highest_NQR_line_MHz": 0.014}, "Ag": {"Vzz_1e21_V_per_m2": 2.57, "asymmetry": 0.28}, "Bi1": {"Vzz_1e21_V_per_m2": -11.6, "asymmetry": 0.37, "Vzz_axis": "towards a neighbouring S", "isotope": "209Bi", "quadrupole_coupling_size_MHz": 119, "highest_NQR_line_MHz": 19.5}, "Bi2": {"Vzz_1e21_V_per_m2": 4.13, "asymmetry": 0.59, "Vzz_axis": "at 26° to its shortest bond (to S)", "isotope": "209Bi", "quadrupole_coupling_size_MHz": 42.1, "highest_NQR_line_MHz": 6.82}, "S1": {"Vzz_1e21_V_per_m2": -3.85, "asymmetry": 0.15, "isotope": "33S", "quadrupole_coupling_size_MHz": 6.46, "highest_NQR_line_MHz": 3.24}, "S2": {"Vzz_1e21_V_per_m2": 0.47, "asymmetry": 0.01, "isotope": "33S", "quadrupole_coupling_size_MHz": 0.788, "highest_NQR_line_MHz": 0.394}, "S3": {"Vzz_1e21_V_per_m2": 2.62, "asymmetry": 0.05, "isotope": "33S", "quadrupole_coupling_size_MHz": 4.4, "highest_NQR_line_MHz": 2.2}}}, "structure": {"cell": {"a": 17.256, "b": 4, "c": 7.82, "beta": 101.2}, "sites": [["Li", "2a", 0, 0, 0], ["Ag", "4i", 0.3331, 0, 0.6724], ["Bi", "2c", 0, 0, 0.5], ["Bi", "4i", 0.3339, 0, 0.1696], ["S", "4i", 0.1608, 0, 0.081], ["S", "4i", 0.167, 0, 0.5703], ["S", "4i", 0.4971, 0, 0.2418]], "relaxed_in": "r²SCAN", "starting_structure": "a calculated one from the Alexandria database"}, "ground_state": {"method": "r²SCAN", "program": "dft", "energy_above_hull_meV_per_atom": 8, "magnetic_order": "none"}, "notes_on_the_results": {"notes": ["By Löwdin's projections, Bi1's p orbital along the axis of Vzz holds 0.74 electrons, and the two across it 0.70 each on average; Bi2's p orbital along the axis of Vzz holds 0.72 electrons, and the two across it 0.73 each on average. These counts move charge from anions to cations, so they compare only between sites with like neighbours, and to about 0.03 electron. In our tests an imbalance of under 0.2 electron followed the gradient poorly.", "Where the asymmetry is near 1, Vzz's sign and axis say little."]}, "run_times": {"this_property": ["r²SCAN single point with electric field gradients (12 atoms, 162 k-points, 800 eV cutoff): 50 s on 4 vCPUs (Intel Xeon).", "r²SCAN single point (12 atoms, 162 k-points): 19 s on 4 vCPUs (Intel Xeon).", "Together these used 4.6 vCPU-minutes."]}}